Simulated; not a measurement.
{"formula": "Pb2MnO4", "space_group": "P-42_1c", "property": "the gap and the moments in a hybrid functional", "method": {"name": "a hybrid functional, starting from the crystal as relaxed in r²SCAN+U (U = 1.7 eV on Mn)", "program": "dft", "settings": {"hybrid": "PBE0"}, "run_in": "PBE0", "as_run": ["The DFT code calculated the crystal as relaxed in r²SCAN+U, with no atom moved and in its magnetic order, in PBE0, which has 25% exact exchange at every range, with the rest of exchange and correlation from PBE."], "in_general": "Bands and any moments are made self-consistent in the hybrid from the ground state's magnetic order, with atoms held and without spin–orbit coupling. The less a crystal screens, the more exact exchange it needs. In our tests against 125 nonmagnetic solids' measured gaps, HSE06 was mostly nearer where PBE0 gave under 5 eV, which averaged 0.5 too wide. PBE0 was nearer above. Beyond 6.5 eV both fell short. The DFT code gives the levels and the moments, and our own scripts find the band edges among them.", "caveats": ["Spin–orbit coupling, which is left out, may narrow this gap. In our tests on 186 insulators with lead, pooled over methods from PBE and r²SCAN to hybrids and G₀W₀, it took 0.3 eV off the gap in the median, and up to 1.4."]}, "notes": ["The DFT code calculated the crystal as relaxed in r²SCAN+U, with no atom moved and in its magnetic order, in PBE0, which has 25% exact exchange at every range, with the rest of exchange and correlation from PBE."], "values": {"band_gap_by_PBE0_in_eV": 3.18}, "structure": {"cell": {"a": 12.909, "c": 5.135}, "sites": [["Pb", "8e", 0.0015, 0.3292, 0.2052], ["Pb", "8e", 0.0771, 0.124, 0.7551], ["Mn", "8e", 0.1969, 0.7735, 0.7629], ["O", "8e", 0.0614, 0.7746, 0.9006], ["O", "8e", 0.0862, 0.1889, 0.3444], ["O", "8e", 0.1443, 0.7228, 0.4357], ["O", "8e", 0.1733, 0.2579, 0.9227]], "relaxed_in": "r²SCAN+U (U = 1.7 eV on Mn)", "starting_structure": "a measured one from the Crystallography Open Database"}, "notes_on_the_results": {"notes": ["Band gap (PBE0): 3.18 eV, indirect. The least direct gap is 3.41 eV. That is in the zone of the magnetic cell, which is twice as large as the crystal's primitive cell and folds its bands. Spin–orbit coupling, which is left out, may narrow this gap. In our tests on 186 insulators with lead, pooled over methods from PBE and r²SCAN to hybrids and G₀W₀, it took 0.3 eV off the gap in the median, and up to 1.4. r²SCAN+U's own gap is 1.68 eV, and its least direct gap is 1.83 eV.", "Moments in PBE0: Mn 2.62 (2.61 before) μB, with a net moment of 0.00 μB per formula unit."]}, "run_times": {"this_calculation": ["PBE0 single point with band energies (112 atoms, 4 k-points, bands at 2 k-points, spin-polarised): 12 min on 32 vCPUs (Intel Xeon)."]}}